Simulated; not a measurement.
{"formula": "Rh4Sb3Te5", "space_group": "R3", "property": "Mössbauer parameters", "of": {"nucleus": "121Sb"}, "method": {"name": "r²SCAN", "program": "dft", "known_error": "In our tests its isomer shifts missed 16 measured ones by 0.5 mm/s on average, and its quadrupole couplings missed 83 measured ones of various elements, three of them Sb's, by 10% in the median."}, "notes": ["The parameters are for atoms at rest. Velocities are for the γ ray of 37.13 keV. The coupling is eQVzz, for the ground level's tabulated quadrupole moment Q of −543 mb (Stone, IAEA, INDC(NDS)-0833, 2021).", "The isomer shift is against InSb, from the density at the nucleus by a straight line that is fitted to the measured shifts of 16 sites. In our tests that line put InSb itself at +0.47 mm/s, and not at zero. How well it ranks similar crystals hasn't been tested.", "Spin–orbit coupling is left out, which can move the gradients at and beside Sb and Te. In our tests it moved some heavy elements' by next to nothing, and Bi's in Bi₂Se₃ by over half."], "structure": {"cell": {"a": 9.132, "c": 11.203}, "sites": [["Rh", "3a", 0, 0, 0], ["Rh", "9b", 0.0015, 0.4981, 0.9975], ["Sb", "9b", 0.0031, 0.2496, 0.122], ["Te", "3a", 0, 0, 0.3685], ["Te", "3a", 0, 0, 0.6275], ["Te", "9b", 0.0846, 0.6683, 0.5405]], "relaxed_in": "r²SCAN", "starting_structure": "a calculated one, made by putting other elements into a structure from the Materials Project or the Crystallography Open Database and relaxing it with the learned potential PET-OMat"}, "values": {"sites": {"Sb": {"isomer_shift_mm_per_s": -0.63, "quadrupole_coupling_mm_per_s": -12.54, "Vzz_1e21_V_per_m2": 28.6, "asymmetry": 0.08, "Vzz_axis": "towards a neighbouring Te"}}}, "ground_state": {"method": "r²SCAN", "program": "dft", "energy_above_hull_meV_per_atom": 15, "magnetic_order": "none"}, "notes_on_the_results": {"notes": ["By Löwdin's projections, Sb's valence shell holds 1.70 s and 3.20 p electrons, of which the p orbital along the axis of Vzz holds 0.88 electrons, and the two across it 1.16 each on average. These counts move charge from anions to cations, so they compare only between sites with like neighbours, and to about 0.03 electron. In our tests such counts followed large changes of a gradient, but not always those of about 10%. In a few test crystals an s electron was worth about −19 mm/s of shift, and a p electron +1."]}, "run_times": {"this_property": ["r²SCAN single point with electric field gradients, 2 runs (12 atoms): 23 s (432 k-points) and 34 s (686 k-points) on 16 vCPUs (AMD EPYC).", "r²SCAN single point (12 atoms, 432 k-points): 27 s on 16 vCPUs (AMD EPYC).", "Together these used 22 vCPU-minutes."]}}